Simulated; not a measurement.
{"formula": "Ba2HoCu3O6", "space_group": "P4/mmm", "property": "magnetic ground state among collinear orders", "method": {"name": "r²SCAN", "program": "our DFT code", "known_error": "On insulators without a U in our tests, it told rightly whether a magnet has a net moment or is an antiferromagnet in 124 of 135, missed measured ordered moments by 0.4 μB on average, and gave an order to 9 of 22 that really have none. Its competing phases and elements may have used one too. Put on one zero, their energies agreed within 0.13 meV per atom in nine of ten, but about one magnetic run in fifty ended in another state."}, "notes": ["The moments are spins alone, and a site's is that within a sphere whose radius is about 0.4 of its atom's shortest bond.", "A label such as Cu2 counts that element's sites, in the structure's order.", "Ho is calculated as trivalent, with its 4f electrons held in the core, so their moment and levels are left out. Its PAW file is pslibrary's, regenerated with an added f projector that was set by agreement with VASP."], "caution": "Some of these results are doubtful; see the notes after them.", "values": {"magnetic_order_without_4f_moments": "antiferromagnetic", "kind_of_order_is_decided_in_this_method": true, "net_moment_without_4f_moments_μB_per_formula_unit": 0.0, "site_moments_without_4f_moments_μB": {"Cu2": [0.5, -0.5]}, "list_of_orders": [{"order": "the ground state's order (spins opposed in all of the Cu2–Cu2 pairs at 3.17 Å, all at 3.83 Å and all at 8.76 Å)", "energy_meV_per_magnetic_atom": -60}, {"order": "spins opposed in all of the Cu2–Cu2 pairs at 3.17 Å, all at 3.83 Å and none at 8.76 Å", "energy_meV_per_magnetic_atom": -60}, {"order": "spins opposed in none of the Cu2–Cu2 pairs at 3.17 Å, all at 3.83 Å and all at 8.76 Å", "energy_meV_per_magnetic_atom": -53}, {"order": "spins opposed in none of the Cu2–Cu2 pairs at 3.17 Å, all at 3.83 Å and none at 8.76 Å", "energy_meV_per_magnetic_atom": -52}, {"order": "parallel spins (0.1 μB on Cu)", "energy_meV_per_magnetic_atom": 0}]}, "structure": {"cell": {"a": 3.838, "c": 11.886}, "sites": [["Ba", "2g", 0, 0, 0.3056], ["Ho", "1a", 0, 0, 0], ["Cu", "1d", 0.5, 0.5, 0.5], ["Cu", "2h", 0.5, 0.5, 0.1334], ["O", "2h", 0.5, 0.5, 0.3488], ["O", "4i", 0, 0.5, 0.1191]], "relaxed_in": "r²SCAN", "starting_structure": "a calculated one from the Materials Project"}, "ground_state": {"method": "r²SCAN", "program": "our DFT code", "energy_above_hull_meV_per_atom": 0}, "notes_on_the_results": {"notes": ["By their coarse meshes of k-points, the list's energies can be several meV off.", "Spins are opposed in all of the Cu2–Cu2 pairs at 3.17 Å and in all at 3.84 Å. The spins form (112) layers 1.1 to 1.3 Å apart, two up and two down. The pairs that O bridges at over 140° are Cu–O–Cu at 3.84 Å (170°), all opposed.", "This is the lowest state found from 11 collinear starts. The list's distances and energies, per magnetic atom, are from rougher runs with fewer k-points, on the structure relaxed from parallel spins. With the two compared states relaxed and with the full k-points, this state lies 63 meV per magnetic atom below the state without moments. The atoms that count as magnetic here are 2/3 of the Cu.", "Without a U, the gap in r²SCAN of a compound with moments on an open d shell can be several times too narrow."]}}